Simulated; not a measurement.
{"formula": "MgO", "space_group": "Fm-3m", "property": "the optical frequencies, with the atoms that move in each", "method": {"name": "lattice dynamics at Γ, starting from the crystal as relaxed in vdW-DF3-opt2", "program": "VASP 6.6.1", "run_in": "vdW-DF3-opt2", "as_run": ["VASP calculated the vibrations at Γ from displacements in vdW-DF3-opt2, for the relaxed crystal."], "in_general": "The harmonic frequencies at the zone centre of the primitive cell are calculated in the ground state's own method and magnetic order, for a metal or an insulator. They leave out the longitudinal shift, anharmonicity and the rest of the zone, so they can't show that a crystal is stable. Against 15 or more crystals' measurements, r²SCAN's and HSE06's highest frequency was typically 2 or 3% off, more if soft. Our DFT code gives the force constants, or VASP the forces on displaced atoms, from which our own scripts take them. The scripts impose the crystal's symmetry and the acoustic sum rule, and find the modes."}, "notes": ["VASP calculated the vibrations at Γ from displacements in vdW-DF3-opt2, for the relaxed crystal."], "structure": {"cell": {"a": 4.222}, "sites": [["Mg", "4a", 0, 0, 0], ["O", "4b", 0.5, 0.5, 0.5]], "relaxed_in": "vdW-DF3-opt2", "starting_structure": "a measured one from the Crystallography Open Database"}, "values": {"lowest_optical_vibration_at_Γ_in_cm⁻¹": 386, "highest_vibration_at_Γ_without_the_longitudinal_shift_in_cm⁻¹": 386}, "notes_on_the_results": {"notes": ["Optical vibrations at Γ in cm⁻¹: 386 (×3). Its kinetic energy is 60% O and 40% Mg. In a polar crystal these are the transverse frequencies.", "Each element's frequency in cm⁻¹, if one of its atoms moved in every primitive cell, all in step, with the other atoms held, as a root mean square over sites and directions: Mg 243 and O 300. That leaves out the forces between an atom and its own copies, the nearest 3.0 Å away, so an atom that moved alone could be far faster. The root mean square of all the frequencies at Γ, with the three acoustic ones as zero, is 273 cm⁻¹."]}, "run_times": {"this_calculation": ["VASP, vdW-DF3-opt2 forces in one displaced cell for Γ phonons, 2 runs (2 atoms, 8×8×8 k-mesh): 13 to 14 s each on 16 vCPUs."]}}